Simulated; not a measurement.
{"formula": "LaSc3(BO3)4", "space_group": "R32", "property": "quasiparticle band gap", "method": {"name": "G₀W₀ from r²SCAN with the DFT code's correction for the incomplete basis and the self-energy's off-diagonal terms, without phonons or spin–orbit coupling, but for the values that name the coupling", "program": "The DFT code, with the basis correction and the off-diagonal terms from", "known_error": "In our tests on 3 compounds of La or Th, G₀W₀ from r²SCAN with the basis correction and the off-diagonal terms missed 3 measured band gaps by 0.4 eV on average (by 7% in the median) and by 0.6 at worst, and was always too wide. Spin–orbit coupling was included in those tests."}, "notes": ["For the gap with spin–orbit coupling, each band edge is moved as the coupling moves it in r²SCAN.", "G₀W₀'s conduction bottom may be another state than r²SCAN's. So any part of the coupling's effect that comes from lowering that bottom, and not from raising the valence top, may not apply.", "Excitons absorb light below this gap: by some tens of meV in a covalent semiconductor, by up to several tenths of an eV in an oxide, and by 1 to 4 eV where molecular ions or separate groups, such as NO₂⁻ or VO₄³⁻, hold them.", "Coordinates of k are in the reciprocal axes of the conventional cell."], "caution": "Some of these results are doubtful; see the notes after them.", "values": {"band_gap_eV": 7.49, "gap_type": "indirect, but nearly direct", "valence_top_at": "Γ", "conduction_bottom_at": "near k = (0.6, 0, 0)", "least_direct_gap_eV": 7.55, "least_direct_gap_at": "Γ", "numerical_error_eV": 0.28, "quasiparticle_weight_at_valence_top": 0.78, "quasiparticle_weight_at_conduction_bottom": null, "gap_between_the_same_states_in_r²SCAN_eV": null, "gap_between_the_same_states_with_bare_exchange_eV": null, "band_gap_with_spin_orbit_eV": 7.44, "least_direct_gap_with_spin_orbit_eV": 7.49}, "structure": {"cell": {"a": 9.836, "c": 7.971}, "sites": [["La", "3a", 0, 0, 0], ["Sc", "9d", 0.4513, 0, 0], ["B", "3b", 0, 0, 0.5], ["B", "9e", 0.5508, 0, 0.5], ["O", "9e", 0.1403, 0, 0.5], ["O", "9e", 0.4106, 0, 0.5], ["O", "18f", 0.0208, 0.8075, 0.1824]], "relaxed_in": "r²SCAN", "starting_structure": "a calculated one from the Materials Project"}, "ground_state": {"method": "r²SCAN", "program": "dft", "energy_above_hull_meV_per_atom": 0, "band_gap_eV": 4.89, "magnetic_order": "none"}, "notes_on_the_results": {"notes": ["Other k-points, in another valley or along a flat band, lie so near an edge in energy that whether the gap is direct is too close to tell. Taken at face value, the conduction band is about as high at a point near k = (0, 1, 0.09) as at a point near k = (0.6, 0, 0).", "In r²SCAN the conduction-band bottom is at Γ, where G₀W₀'s band is too near its own bottom to tell which is lower.", "On 32 k-points, with the screening and the empty bands cut off at 100 eV, G₀W₀'s gap is an unconverged 7.57 eV between the two states that form the edges with the basis correction, but before the bands mix. Extrapolating the mesh, from 16 and 32 points, changes that by 0.00 eV. The DFT code's own correction for the incomplete basis, taken from two further runs on that finer mesh, one without it and one with it and with the program's own choice of bands and screening cutoff, changes it by +0.15 eV. The self-energy's off-diagonal terms, which let the bands mix, are from one more run on that mesh, with more bands, and change the gap by −0.24 eV. An edge lies between the mesh's points, where the correction is interpolated. The numerical error is about ±0.28 eV, mostly from the basis. The basis's share of that error isn't measured for this crystal, but is taken as 40% of the correction, and at least 0.25 eV. That of the mixing is taken as 1% of the gap.", "The correction brings another state to the conduction bottom, which lies between the mesh's points, so its weight Z and the gaps between the same states aren't given.", "r²SCAN can mix the empty f levels of La with the d levels, which the off-diagonal terms can undo.", "The weights Z, the gaps between the same states and any remark on the bands' order are for the states before they mix.", "The compact f levels of La converge very slowly with the basis in GW, so where they form a band edge, the gap rests on the DFT code's correction for that basis, and may be off by a few tenths of an eV.", "The quasiparticle equation is linearised, but for the off-diagonal terms' effect, which is the difference between its roots with and without them. The weights Z are from the runs without the basis correction.", "The DFT code gives the quasiparticle levels and their correction for the basis, and our own scripts extrapolate them in k-points and interpolate them onto a denser mesh of k-points."]}, "run_times": {"this_property": ["G₀W₀@r²SCAN quasiparticle energies with their ground state (20 atoms, 16 k-points, 569 bands, 100 eV screening cutoff): 34 s on 4 vCPUs (AMD EPYC).", "G₀W₀@r²SCAN quasiparticle energies with their ground state (20 atoms, 32 k-points, 569 bands, 100 eV screening cutoff): 28 s on 16 vCPUs (AMD EPYC).", "r²SCAN single point with band energies (20 atoms, 54 k-points, bands at 6 k-points): 7 s on 4 vCPUs (AMD EPYC).", "G₀W₀@r²SCAN quasiparticle energies without the basis correction, with their ground state (20 atoms, 32 k-points, 569 bands, 100 eV screening cutoff): 1.8 min on 4 vCPUs (Intel Xeon).", "G₀W₀@r²SCAN quasiparticle energies with the basis correction, with their ground state (20 atoms, 32 k-points, 399 bands, 101 eV screening cutoff): 2.0 min on 4 vCPUs (Intel Xeon).", "G₀W₀@r²SCAN quasiparticle energies with the basis correction and off-diagonal terms, with their ground state (20 atoms, 32 k-points, 506 bands, 101 eV screening cutoff): 12 min on 4 vCPUs (Intel Xeon).", "r²SCAN+SOC single point with band energies (20 atoms, 54 k-points, with a search for the band edges over many further k-points): 4 s on one H100 GPU.", "Together these used 76 vCPU-minutes and 4 s of an H100."]}}